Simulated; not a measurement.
{"formula": "K2Pd3Ag", "space_group": "R-3m", "property": "optical response and colour of a metal", "method": {"name": "r²SCAN", "program": "dft", "known_error": "In our tests on 21 metals, its reflectance near 633 nm missed the measured one by 4 percentage points in the median, but by 19 to 28 in copper, TiN and AuAl₂, and in an earlier test by 38 in VN."}, "notes": ["The spectrum is that of independent particles, without local fields or spin–orbit coupling. The free electrons' damping isn't calculated, but taken as 0.1 eV. The transitions between bands are smeared by 0.1 eV, and their lifetimes, which would smooth peaks and dips, are left out.", "A reflectance is a flat surface's at normal incidence, and the colour is that of its mirror reflection in daylight. They and ε are means over polarisations. The film is free-standing and has that mean ε, and the sunlight is AM1.5G. The sphere is far smaller than the wavelength, and a value for a range is a mean over photon energy.", "The lowest plasmon is taken as the first energy at which ε₁ rises through zero with an ε₂ under 2, or under 5 if that zero is sharp."], "structure": {"cell": {"a": 5.571, "c": 13.906}, "sites": [["K", "6c", 0, 0, 0.3759], ["Pd", "9d", 0.5, 0, 0.5], ["Ag", "3a", 0, 0, 0]], "relaxed_in": "r²SCAN", "starting_structure": "a calculated one from the Alexandria database"}, "values": {"unscreened_plasma_energy_of_free_electrons_eV": 3.53, "least_unscreened_plasma_energy_over_polarisations_eV": 2.41, "polarisation_of_plasmon_and_onset": "across c", "lowest_plasmon_eV": null, "interband_onset_eV": null, "reflectance_percent": {"450 nm": 48, "550 nm": 51, "633 nm": 54, "650 nm": 55}, "permittivity_at_633_nm": {"ε1": -0.33, "ε2": 15}, "interband_ε2": {"0.5 eV": 12, "0.75 eV": 8.1, "1 eV": 9.0, "1.25 eV": 14, "1.5 eV": 20, "2 eV": 15, "3 eV": 7.9, "5 eV": 3.2}, "plasmonic_quality_−ε1/ε2_at_633_nm": 0.02, "colour_CIELAB": {"L*": 77, "a*": 0, "b*": 4, "C*": 4}, "sunlight_absorbed_by_an_opaque_piece_percent": 50, "daylight_through_a_10_nm_film_percent": 32, "width_of_hyperbolic_range_eV": 0.0, "absorption_of_a_small_sphere_in_water_um2_per_um3": {"400 to 700 nm": 25, "700 to 1350 nm": 5.6}, "mean_interband_ε2_from_800_to_2500_nm": 12}, "ground_state": {"method": "r²SCAN", "program": "dft", "energy_above_hull_meV_per_atom": 0, "magnetic_order": "none"}, "notes_on_the_results": {"notes": ["The free electrons' plasma energy is 3.53 eV (4.0 across c and 2.4 along c). The plasmon is given for light polarised across c, where the crystal conducts best. That polarisation's ε₁ first rises through zero at 0.95 eV, but with an ε₂ of 12 that is too damped to count as a plasmon. That polarisation has no plasmon up to 24 eV.", "Up to 8 eV, the mean ε₂ of the transitions between bands has a local peak of 22 at 1.6 eV. For light polarised across c, the ε₂ of the transitions between bands is already over 1 at 0.3 eV, the lowest energy that is looked at, so no onset is given.", "At 633 nm, by axis, ε is −6.5 + 14i across c and 12 + 16i along c. Depending on the polarisation, it reflects 59% across c and 45% along c, a contrast of 15 points by the unrounded values.", "Between 0.5 and 5 eV, a small sphere of it in water absorbs with its most prominent peak at 4.73 eV, where its cross-section for each volume is 93 μm² per μm³ and ε is −1.5 + 4.2i for the polarisation that absorbs most. The sphere's plasmon needs ε₁ near −3.5 and a small ε₂.", "From 1.63 eV to 2.82 eV, ε₁ is negative for one polarisation and positive for another, and that is the widest of several such stretches. But to count as hyperbolic it has to be larger in size than ε₂ in both, and no such range is 0.05 eV wide. Within that stretch it comes nearest at 1.96 eV, where ε is −6.5 + 14i across c and 12 + 16i along c."]}, "run_times": {"this_property": ["r²SCAN single point with independent-particle optics (6 atoms, 8×8×8 k-mesh, 98 bands, k·p interpolation between the k-points): 72 s on 4 vCPUs (Intel Xeon)."]}}